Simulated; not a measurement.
{"material": "amorphous Ti₀.₉Zr₀.₁O₂ on GaN", "family": "amorphous insulators on GaN and silicon carbide", "design": {"channel": "GaN", "host": "Ti", "guest": "Zr", "share": 0.1, "nitrogen": 0}, "what": "one periodic stack of amorphous Ti₀.₉Zr₀.₁O₂ and GaN(0001), with two interfaces", "formula": "Ga120Ti33Zr4H18N120O83", "method": "Quenched from the melt with the learned potential PET-MAD, and partly relaxed in r²SCAN with the channel's inner planes held. The barriers use this stack's line-up, HSE06 edges for the channel, and dielectric-dependent PBE0 edges for the vibrating glass. The channel is two mirrored halves, whose backs are capped with hydrogen and face each other across a gap.", "check_against_measurements": {"summary": "Barriers for holes were compared with 18 photoemission values from three groups, mostly of simple oxides on GaN. A change of insulator within one group's values was 0.63 eV off, against 1.03 eV for predicting no change, but among the metal oxides alone it was hardly better than predicting no change. Barriers for electrons failed the same check (1.6 eV off, no better than no change), and oxynitrides, the interface's own dipole and the other properties are unchecked.", "properties": {"barrier for holes": {"bar": "missed, with an error in a change of 0.63 eV, where 0.5 was allowed and predicting no change gives 1.03", "least_change_taken_as_resolved": "0.65 eV"}}, "failed": {"barrier for electrons": "an error in a change of 1.63 eV, against a bar of 0.50 and 1.60 for predicting no change"}}, "known_limit": "Against 12 measured cases on GaN and SiC, ten of this method's conduction edges were within about 0.8 eV, as often high as low. MgO's was about 3 eV too low, and that of an oxide of Al and Ti 1.5 eV too high. So a change in the barrier for electrons between insulators was no better than predicting none.", "caveats": ["By our own rule, a cell is partly crystallised if its cations' strongest Bragg peak is over half a perfect crystal's. Glassy ones have 0.15 to 0.4 of it, and some lie between.", "The hybrid's gaps of these glasses can miss those of real films by about 2 eV either way. Silica's is 9.9 eV against a measured 8.9 (Afanas'ev and Stesmans, 2000), and MgO's barriers on GaN are 2.3 eV for holes and 0.1 for electrons, against a measured 1.2 and 2.8 (Supardan and colleagues, 2019)."], "against_photoemission": "This very pair wasn't compared. In the check's TiO₂ on GaN, the insulator's conduction edge over the channel's valence edge is 0.53 eV above one group's measured value, and the barrier for holes is 0.34 eV above one group's measured value. This design may miss by another amount.", "quench_ps": 13.8, "partly_crystallised": false, "strongest_bragg_peak_of_the_cations": 0.311, "barriers_ev": {"electrons": 0.507, "holes": 1.175}, "r2scan_gap_at_one_k_point_ev": 2.282, "largest_force_left_ev_angstrom": 0.066, "structure_from_learned_potential": {"lattice_angstrom": [[9.567, 5.524, 0.0], [-9.567, 5.524, 0.0], [0.0, 0.0, 45.862]], "sites_fractional": [["Ga", 0.0045, 0.5034, 0.6116], ["Ga", 0.1687, 0.836, 0.6122], ["Ga", 0.997, 0.0004, 0.6109], ["Ga", 0.1656, 0.3339, 0.6123], ["Ga", 0.3364, 0.6695, 0.6106], ["Ga", 0.3302, 0.1632, 0.6126], ["Ga", 0.5012, 0.5031, 0.6139], ["Ga", 0.6663, 0.8348, 0.611], ["Ga", 0.5017, 0.0008, 0.6093], ["Ga", 0.6666, 0.3371, 0.6111], ["Ga", 0.8336, 0.6697, 0.6107], ["Ga", 0.8344, 0.1679, 0.6119], ["N", 0.1699, 0.6704, 0.5976], ["N", 0.3341, 0.9999, 0.5974], ["N", 0.1655, 0.1676, 0.5982], ["N", 0.3337, 0.4987, 0.5984], ["N", 0.5009, 0.8332, 0.5962], ["N", 0.4956, 0.3335, 0.5989], ["N", 0.6656, 0.6667, 0.5976], ["N", 0.8317, 0.0011, 0.5967], ["N", 0.6696, 0.1726, 0.5976], ["N", 0.837, 0.5034, 0.5979], ["N", 0.0016, 0.8353, 0.5975], ["N", 0.9998, 0.335, 0.5979], ["Ga", 0.1673, 0.6675, 0.5552], ["Ga", 0.333, 0.9998, 0.5551], ["Ga", 0.1666, 0.167, 0.5556], ["Ga", 0.3337, 0.4994, 0.5557], ["Ga", 0.5002, 0.8329, 0.5545], ["Ga", 0.4988, 0.3334, 0.5559], ["Ga", 0.666, 0.6664, 0.5552], ["Ga", 0.833, 0.0, 0.5549], ["Ga", 0.6677, 0.1679, 0.5551], ["Ga", 0.8342, 0.5005, 0.5553], ["Ga", 0.0004, 0.8337, 0.5552], ["Ga", 0.9999, 0.3334, 0.5554], ["N", 0.0, 0.5, 0.5412], ["N", 0.1667, 0.8333, 0.5412], ["N", 0.0, 0.0, 0.5412], ["N", 0.1667, 0.3333, 0.5412], ["N", 0.3333, 0.6667, 0.5412], ["N", 0.3333, 0.1667, 0.5412], ["N", 0.5, 0.5, 0.5412], ["N", 0.6667, 0.8333, 0.5412], ["N", 0.5, 0.0, 0.5412], ["N", 0.6667, 0.3333, 0.5412], ["N", 0.8333, 0.6667, 0.5412], ["N", 0.8333, 0.1667, 0.5412], ["Ga", 0.0, 0.5, 0.4985], ["Ga", 0.1667, 0.8333, 0.4985], ["Ga", 0.0, 0.0, 0.4985], ["Ga", 0.1667, 0.3333, 0.4985], ["Ga", 0.3333, 0.6667, 0.4985], ["Ga", 0.3333, 0.1667, 0.4985], ["Ga", 0.5, 0.5, 0.4985], ["Ga", 0.6667, 0.8333, 0.4985], ["Ga", 0.5, 0.0, 0.4985], ["Ga", 0.6667, 0.3333, 0.4985], ["Ga", 0.8333, 0.6667, 0.4985], ["Ga", 0.8333, 0.1667, 0.4985], ["N", 0.1667, 0.6667, 0.4846], ["N", 0.3333, 1.0, 0.4846], ["N", 0.1667, 0.1667, 0.4846], ["N", 0.3333, 0.5, 0.4846], ["N", 0.5, 0.8333, 0.4846], ["N", 0.5, 0.3333, 0.4846], ["N", 0.6667, 0.6667, 0.4846], ["N", 0.8333, 1.0, 0.4846], ["N", 0.6667, 0.1667, 0.4846], ["N", 0.8333, 0.5, 0.4846], ["N", 0.0, 0.8333, 0.4846], ["N", 1.0, 0.3333, 0.4846], ["Ga", 0.1667, 0.6667, 0.4419], ["Ga", 0.3333, 1.0, 0.4419], ["Ga", 0.1667, 0.1667, 0.4419], ["Ga", 0.3333, 0.5, 0.4419], ["Ga", 0.5, 0.8333, 0.4419], ["Ga", 0.5, 0.3333, 0.4419], ["Ga", 0.6667, 0.6667, 0.4419], ["Ga", 0.8333, 1.0, 0.4419], ["Ga", 0.6667, 0.1667, 0.4419], ["Ga", 0.8333, 0.5, 0.4419], ["Ga", 0.0, 0.8333, 0.4419], ["Ga", 1.0, 0.3333, 0.4419], ["N", 0.0, 0.5, 0.4279], ["N", 0.1667, 0.8333, 0.4279], ["N", 0.0, 0.0, 0.4279], ["N", 0.1667, 0.3333, 0.4279], ["N", 0.3333, 0.6667, 0.4279], ["N", 0.3333, 0.1667, 0.4279], ["N", 0.5, 0.5, 0.4279], ["N", 0.6667, 0.8333, 0.4279], ["N", 0.5, 0.0, 0.4279], ["N", 0.6667, 0.3333, 0.4279], ["N", 0.8333, 0.6667, 0.4279], ["N", 0.8333, 0.1667, 0.4279], ["Ga", 0.0, 0.5, 0.3853], ["Ga", 0.1667, 0.8333, 0.3853], ["Ga", 0.0, 0.0, 0.3853], ["Ga", 0.1667, 0.3333, 0.3853], ["Ga", 0.3333, 0.6667, 0.3853], ["Ga", 0.3333, 0.1667, 0.3853], ["Ga", 0.5, 0.5, 0.3853], ["Ga", 0.6667, 0.8333, 0.3853], ["Ga", 0.5, 0.0, 0.3853], ["Ga", 0.6667, 0.3333, 0.3853], ["Ga", 0.8333, 0.6667, 0.3853], ["Ga", 0.8333, 0.1667, 0.3853], ["N", 0.1667, 0.6667, 0.3713], ["N", 0.3333, 1.0, 0.3713], ["N", 0.1667, 0.1667, 0.3713], ["N", 0.3333, 0.5, 0.3713], ["N", 0.5, 0.8333, 0.3713], ["N", 0.5, 0.3333, 0.3713], ["N", 0.6667, 0.6667, 0.3713], ["N", 0.8333, 1.0, 0.3713], ["N", 0.6667, 0.1667, 0.3713], ["N", 0.8333, 0.5, 0.3713], ["N", 0.0, 0.8333, 0.3713], ["N", 1.0, 0.3333, 0.3713], ["H", 0.3333, 1.0, 0.3491], ["H", 0.1667, 0.1667, 0.3491], ["H", 0.3333, 0.5, 0.3491], ["H", 0.5, 0.8333, 0.3491], ["H", 0.6667, 0.6667, 0.3491], ["H", 0.6667, 0.1667, 0.3491], ["H", 0.8333, 0.5, 0.3491], ["H", 0.0, 0.8333, 0.3491], ["H", 1.0, 0.3333, 0.3491], ["Ga", 0.9989, 0.5024, 0.9979], ["Ga", 0.1633, 0.8351, 0.999], ["Ga", 0.9976, 0.0004, 0.9972], ["Ga", 0.1638, 0.3338, 0.0005], ["Ga", 0.3291, 0.6669, 0.0034], ["Ga", 0.3297, 0.1644, 0.0033], ["Ga", 0.4966, 0.4999, 0.0007], ["Ga", 0.6596, 0.8339, 0.9989], ["Ga", 0.4967, 0.9992, 0.0012], ["Ga", 0.6631, 0.3311, 0.0001], ["Ga", 0.826, 0.6636, 0.9998], ["Ga", 0.8327, 0.1652, 0.0], ["N", 0.16, 0.6683, 0.0139], ["N", 0.3289, 0.9978, 0.015], ["N", 0.1611, 0.1649, 0.0143], ["N", 0.33, 0.498, 0.0147], ["N", 0.4965, 0.8349, 0.0157], ["N", 0.4979, 0.333, 0.0149], ["N", 0.6614, 0.6677, 0.0138], ["N", 0.8313, 0.9971, 0.0131], ["N", 0.6671, 0.1667, 0.0138], ["N", 0.831, 0.4983, 0.0133], ["N", 0.9934, 0.8321, 0.0125], ["N", 0.9986, 0.3364, 0.0134], ["Ga", 0.1648, 0.6669, 0.0564], ["Ga", 0.3326, 0.9989, 0.0571], ["Ga", 0.1649, 0.1659, 0.0567], ["Ga", 0.3331, 0.4992, 0.057], ["Ga", 0.5005, 0.834, 0.0572], ["Ga", 0.5004, 0.3337, 0.0571], ["Ga", 0.6661, 0.6673, 0.0563], ["Ga", 0.8334, 0.9992, 0.0558], ["Ga", 0.6672, 0.1669, 0.0564], ["Ga", 0.8336, 0.4999, 0.056], ["Ga", 0.9992, 0.8337, 0.0556], ["Ga", 1.0, 0.3343, 0.0561], ["N", 0.0, 0.5, 0.0706], ["N", 0.1667, 0.8333, 0.0706], ["N", 0.0, 0.0, 0.0706], ["N", 0.1667, 0.3333, 0.0706], ["N", 0.3333, 0.6667, 0.0706], ["N", 0.3333, 0.1667, 0.0706], ["N", 0.5, 0.5, 0.0706], ["N", 0.6667, 0.8333, 0.0706], ["N", 0.5, 0.0, 0.0706], ["N", 0.6667, 0.3333, 0.0706], ["N", 0.8333, 0.6667, 0.0706], ["N", 0.8333, 0.1667, 0.0706], ["Ga", 0.0, 0.5, 0.1133], ["Ga", 0.1667, 0.8333, 0.1133], ["Ga", 0.0, 0.0, 0.1133], ["Ga", 0.1667, 0.3333, 0.1133], ["Ga", 0.3333, 0.6667, 0.1133], ["Ga", 0.3333, 0.1667, 0.1133], ["Ga", 0.5, 0.5, 0.1133], ["Ga", 0.6667, 0.8333, 0.1133], ["Ga", 0.5, 0.0, 0.1133], ["Ga", 0.6667, 0.3333, 0.1133], ["Ga", 0.8333, 0.6667, 0.1133], ["Ga", 0.8333, 0.1667, 0.1133], ["N", 0.1667, 0.6667, 0.1272], ["N", 0.3333, 1.0, 0.1272], ["N", 0.1667, 0.1667, 0.1272], ["N", 0.3333, 0.5, 0.1272], ["N", 0.5, 0.8333, 0.1272], ["N", 0.5, 0.3333, 0.1272], ["N", 0.6667, 0.6667, 0.1272], ["N", 0.8333, 1.0, 0.1272], ["N", 0.6667, 0.1667, 0.1272], ["N", 0.8333, 0.5, 0.1272], ["N", 0.0, 0.8333, 0.1272], ["N", 1.0, 0.3333, 0.1272], ["Ga", 0.1667, 0.6667, 0.1699], ["Ga", 0.3333, 1.0, 0.1699], ["Ga", 0.1667, 0.1667, 0.1699], ["Ga", 0.3333, 0.5, 0.1699], ["Ga", 0.5, 0.8333, 0.1699], ["Ga", 0.5, 0.3333, 0.1699], ["Ga", 0.6667, 0.6667, 0.1699], ["Ga", 0.8333, 1.0, 0.1699], ["Ga", 0.6667, 0.1667, 0.1699], ["Ga", 0.8333, 0.5, 0.1699], ["Ga", 0.0, 0.8333, 0.1699], ["Ga", 1.0, 0.3333, 0.1699], ["N", 0.0, 0.5, 0.1838], ["N", 0.1667, 0.8333, 0.1838], ["N", 0.0, 0.0, 0.1838], ["N", 0.1667, 0.3333, 0.1838], ["N", 0.3333, 0.6667, 0.1838], ["N", 0.3333, 0.1667, 0.1838], ["N", 0.5, 0.5, 0.1838], ["N", 0.6667, 0.8333, 0.1838], ["N", 0.5, 0.0, 0.1838], ["N", 0.6667, 0.3333, 0.1838], ["N", 0.8333, 0.6667, 0.1838], ["N", 0.8333, 0.1667, 0.1838], ["Ga", 0.0, 0.5, 0.2265], ["Ga", 0.1667, 0.8333, 0.2265], ["Ga", 0.0, 0.0, 0.2265], ["Ga", 0.1667, 0.3333, 0.2265], ["Ga", 0.3333, 0.6667, 0.2265], ["Ga", 0.3333, 0.1667, 0.2265], ["Ga", 0.5, 0.5, 0.2265], ["Ga", 0.6667, 0.8333, 0.2265], ["Ga", 0.5, 0.0, 0.2265], ["Ga", 0.6667, 0.3333, 0.2265], ["Ga", 0.8333, 0.6667, 0.2265], ["Ga", 0.8333, 0.1667, 0.2265], ["N", 0.1667, 0.6667, 0.2405], ["N", 0.3333, 1.0, 0.2405], ["N", 0.1667, 0.1667, 0.2405], ["N", 0.3333, 0.5, 0.2405], ["N", 0.5, 0.8333, 0.2405], ["N", 0.5, 0.3333, 0.2405], ["N", 0.6667, 0.6667, 0.2405], ["N", 0.8333, 1.0, 0.2405], ["N", 0.6667, 0.1667, 0.2405], ["N", 0.8333, 0.5, 0.2405], ["N", 0.0, 0.8333, 0.2405], ["N", 1.0, 0.3333, 0.2405], ["H", 0.3333, 1.0, 0.2627], ["H", 0.1667, 0.1667, 0.2627], ["H", 0.3333, 0.5, 0.2627], ["H", 0.5, 0.8333, 0.2627], ["H", 0.6667, 0.6667, 0.2627], ["H", 0.6667, 0.1667, 0.2627], ["H", 0.8333, 0.5, 0.2627], ["H", 0.0, 0.8333, 0.2627], ["H", 1.0, 0.3333, 0.2627], ["O", 0.5403, 0.1635, 0.7491], ["O", 0.8187, 0.3594, 0.7395], ["O", 0.678, 0.5725, 0.8128], ["O", 0.8533, 0.5463, 0.6936], ["O", 0.2297, 0.1372, 0.846], ["O", 0.0188, 0.8469, 0.8354], ["Ti", 0.1583, 0.476, 0.6801], ["O", 0.0629, 0.3647, 0.8586], ["O", 0.5678, 0.415, 0.7694], ["O", 0.7728, 0.6206, 0.9612], ["Ti", 0.526, 0.366, 0.8092], ["O", 0.2474, 0.8787, 0.8606], ["Ti", 0.4996, 0.1478, 0.9372], ["O", 0.5229, 0.0109, 0.8124], ["O", 0.6656, 0.2831, 0.8069], ["Ti", 0.7305, 0.4811, 0.8769], ["Ti", 0.4848, 0.669, 0.6763], ["O", 0.1533, 0.8304, 0.6528], ["Ti", 0.6478, 0.2199, 0.8442], ["Ti", 0.0644, 0.7396, 0.7972], ["Ti", 0.7096, 0.6151, 0.7721], ["O", 0.1439, 0.3319, 0.6527], ["O", 0.0499, 0.8579, 0.902], ["O", 0.2238, 0.9033, 0.7967], ["O", 0.0686, 0.6057, 0.8866], ["O", 0.8619, 0.9719, 0.7577], ["O", 0.5301, 0.5374, 0.655], ["O", 0.041, 0.5333, 0.6515], ["O", 0.8375, 0.9934, 0.6969], ["Ti", 0.1451, 0.5506, 0.8512], ["O", 0.5201, 0.8903, 0.8698], ["O", 0.7948, 0.4682, 0.9147], ["O", 0.1012, 0.6112, 0.7039], ["O", 0.7858, 0.1216, 0.7918], ["O", 0.7944, 0.361, 0.8641], ["O", 0.7362, 0.1131, 0.8512], ["Ti", 0.3185, 0.304, 0.943], ["Ti", 0.9056, 0.1905, 0.8728], ["Ti", 0.4132, 0.9495, 0.8875], ["O", 0.9763, 0.9931, 0.6509], ["O", 0.3568, 0.8306, 0.9162], ["O", 0.302, 0.1173, 0.6513], ["Ti", 0.6724, 0.0099, 0.6698], ["O", 0.0024, 0.515, 0.9575], ["Zr", 0.1634, 0.2816, 0.8303], ["O", 0.6318, 0.5567, 0.9001], ["O", 0.0702, 0.639, 0.8288], ["O", 0.6429, 0.1235, 0.698], ["Ti", 0.0608, 0.7697, 0.8699], ["Ti", 0.9405, 0.5382, 0.7325], ["O", 0.6666, 0.3801, 0.6499], ["Ti", 0.9026, 0.0514, 0.7923], ["O", 0.568, 0.3619, 0.854], ["Ti", 0.6735, 0.5022, 0.6745], ["O", 0.4721, 0.7498, 0.8049], ["O", 0.3222, 0.0497, 0.9113], ["Ti", 0.1438, 0.9772, 0.933], ["Ti", 0.3999, 0.5927, 0.8238], ["O", 0.5384, 0.9983, 0.6477], ["O", 0.1718, 0.3193, 0.9596], ["Ti", 0.6197, 0.1059, 0.7811], ["Zr", 0.6917, 0.8674, 0.7314], ["O", 0.3219, 0.6663, 0.9642], ["Ti", 0.4881, 0.5835, 0.8836], ["Ti", 0.6499, 0.4856, 0.9392], ["Zr", 0.6097, 0.8988, 0.8335], ["O", 0.3536, 0.4013, 0.8752], ["Ti", 0.8263, 0.7488, 0.8282], ["O", 0.3287, 0.6241, 0.8598], ["O", 0.4509, 0.1105, 0.8568], ["O", 0.8931, 0.0761, 0.9028], ["O", 0.1981, 0.191, 0.9135], ["O", 0.6342, 0.3184, 0.9597], ["O", 0.8316, 0.6795, 0.6515], ["O", 0.8387, 0.1475, 0.6521], ["O", 0.4827, 0.4669, 0.9602], ["O", 0.0442, 0.6372, 0.7647], ["O", 0.3576, 0.6617, 0.6502], ["Ti", 0.9872, 0.1714, 0.9356], ["O", 0.7911, 0.5677, 0.7434], ["O", 0.7916, 0.8934, 0.8193], ["O", 0.8667, 0.1651, 0.9608], ["O", 0.6213, 0.8386, 0.9605], ["O", 0.6277, 0.7042, 0.7584], ["O", 0.4873, 0.0119, 0.9615], ["O", 0.0414, 0.3246, 0.7003], ["O", 0.4548, 0.6475, 0.9153], ["O", 0.9787, 0.3272, 0.912], ["O", 0.3335, 0.5444, 0.6975], ["O", 0.0029, 0.8336, 0.6931], ["Zr", 0.3633, 0.2223, 0.8814], ["O", 0.5741, 0.1172, 0.9061], ["Ti", 0.4997, 0.0132, 0.7188], ["Ti", 0.2038, 0.0008, 0.6796], ["O", 0.6679, 0.8391, 0.6515], ["O", 0.4788, 0.3133, 0.9187], ["O", 0.5376, 0.8546, 0.7], ["O", 0.0843, 0.1904, 0.793], ["O", 0.3323, 0.9897, 0.7037], ["Ti", 0.0149, 0.1634, 0.6795], ["Ti", 0.021, 0.6663, 0.6752], ["Ti", 0.457, 0.7773, 0.941], ["O", 0.5788, 0.3847, 0.7059], ["O", 0.9782, 0.1241, 0.8465], ["O", 0.3916, 0.4153, 0.8161], ["O", 0.5856, 0.9638, 0.7518], ["O", 0.152, 0.8682, 0.9597], ["O", 0.3207, 0.1603, 0.9622], ["Ti", 0.9719, 0.4827, 0.9199], ["O", 0.0191, 0.0247, 0.9558], ["O", 0.1367, 0.1232, 0.6944], ["O", 0.2076, 0.4891, 0.816], ["O", 0.3984, 0.1815, 0.8037], ["Ti", 0.6437, 0.3555, 0.7386], ["Ti", 0.2995, 0.0312, 0.8269], ["Ti", 0.8534, 0.8389, 0.6763], ["O", 0.5791, 0.6893, 0.8499], ["O", 0.686, 0.7177, 0.6984], ["O", 0.8457, 0.6497, 0.8618], ["O", 0.8926, 0.7441, 0.7896]]}, "structure_after_r2scan": {"lattice_angstrom": [[9.567, 5.524, 0.0], [-9.567, 5.524, 0.0], [0.0, 0.0, 45.862]], "sites_fractional": [["Ga", 0.0089, 0.5044, 0.6115], ["Ga", 0.1736, 0.8372, 0.6121], ["Ga", 0.0015, 0.0013, 0.6109], ["Ga", 0.1703, 0.3347, 0.6123], ["Ga", 0.3405, 0.6702, 0.6111], ["Ga", 0.3352, 0.1645, 0.6128], ["Ga", 0.5064, 0.5045, 0.6141], ["Ga", 0.6706, 0.8358, 0.6112], ["Ga", 0.5068, 0.0025, 0.61], ["Ga", 0.6717, 0.3394, 0.6114], ["Ga", 0.8387, 0.6711, 0.6108], ["Ga", 0.8391, 0.1688, 0.6122], ["N", 0.1745, 0.6715, 0.5976], ["N", 0.3392, 0.0014, 0.5976], ["N", 0.1702, 0.1685, 0.5984], ["N", 0.3385, 0.5002, 0.5987], ["N", 0.5047, 0.8345, 0.5966], ["N", 0.5005, 0.3352, 0.5991], ["N", 0.6702, 0.668, 0.5978], ["N", 0.8358, 0.0021, 0.5969], ["N", 0.6744, 0.1743, 0.598], ["N", 0.8416, 0.505, 0.5979], ["N", 0.0063, 0.8367, 0.5976], ["N", 0.0042, 0.3358, 0.5981], ["Ga", 0.168, 0.6678, 0.5552], ["Ga", 0.3338, 0.0, 0.5552], ["Ga", 0.1673, 0.1671, 0.5556], ["Ga", 0.3343, 0.4997, 0.5558], ["Ga", 0.5005, 0.8332, 0.5547], ["Ga", 0.4995, 0.3338, 0.556], ["Ga", 0.6666, 0.6666, 0.5554], ["Ga", 0.8334, 0.0002, 0.555], ["Ga", 0.6683, 0.1681, 0.5554], ["Ga", 0.8347, 0.5008, 0.5553], ["Ga", 0.0009, 0.8338, 0.5552], ["Ga", 0.0004, 0.3334, 0.5555], ["N", 0.0, 0.5, 0.5412], ["N", 0.1667, 0.8333, 0.5412], ["N", 0.0, 0.0, 0.5412], ["N", 0.1667, 0.3333, 0.5412], ["N", 0.3333, 0.6667, 0.5412], ["N", 0.3333, 0.1667, 0.5412], ["N", 0.5, 0.5, 0.5412], ["N", 0.6667, 0.8333, 0.5412], ["N", 0.5, 0.0, 0.5412], ["N", 0.6667, 0.3333, 0.5412], ["N", 0.8333, 0.6667, 0.5412], ["N", 0.8333, 0.1667, 0.5412], ["Ga", 0.0, 0.5, 0.4985], ["Ga", 0.1667, 0.8333, 0.4985], ["Ga", 0.0, 0.0, 0.4985], ["Ga", 0.1667, 0.3333, 0.4985], ["Ga", 0.3333, 0.6667, 0.4985], ["Ga", 0.3333, 0.1667, 0.4985], ["Ga", 0.5, 0.5, 0.4985], ["Ga", 0.6667, 0.8333, 0.4985], ["Ga", 0.5, 0.0, 0.4985], ["Ga", 0.6667, 0.3333, 0.4985], ["Ga", 0.8333, 0.6667, 0.4985], ["Ga", 0.8333, 0.1667, 0.4985], ["N", 0.1667, 0.6667, 0.4846], ["N", 0.3333, 1.0, 0.4846], ["N", 0.1667, 0.1667, 0.4846], ["N", 0.3333, 0.5, 0.4846], ["N", 0.5, 0.8333, 0.4846], ["N", 0.5, 0.3333, 0.4846], ["N", 0.6667, 0.6667, 0.4846], ["N", 0.8333, 1.0, 0.4846], ["N", 0.6667, 0.1667, 0.4846], ["N", 0.8333, 0.5, 0.4846], ["N", 0.0, 0.8333, 0.4846], ["N", 1.0, 0.3333, 0.4846], ["Ga", 0.1667, 0.6667, 0.4419], ["Ga", 0.3333, 1.0, 0.4419], ["Ga", 0.1667, 0.1667, 0.4419], ["Ga", 0.3333, 0.5, 0.4419], ["Ga", 0.5, 0.8333, 0.4419], ["Ga", 0.5, 0.3333, 0.4419], ["Ga", 0.6667, 0.6667, 0.4419], ["Ga", 0.8333, 1.0, 0.4419], ["Ga", 0.6667, 0.1667, 0.4419], ["Ga", 0.8333, 0.5, 0.4419], ["Ga", 0.0, 0.8333, 0.4419], ["Ga", 1.0, 0.3333, 0.4419], ["N", 0.0, 0.5, 0.4279], ["N", 0.1667, 0.8333, 0.4279], ["N", 0.0, 0.0, 0.4279], ["N", 0.1667, 0.3333, 0.4279], ["N", 0.3333, 0.6667, 0.4279], ["N", 0.3333, 0.1667, 0.4279], ["N", 0.5, 0.5, 0.4279], ["N", 0.6667, 0.8333, 0.4279], ["N", 0.5, 0.0, 0.4279], ["N", 0.6667, 0.3333, 0.4279], ["N", 0.8333, 0.6667, 0.4279], ["N", 0.8333, 0.1667, 0.4279], ["Ga", 0.0, 0.5, 0.3853], ["Ga", 0.1667, 0.8333, 0.3853], ["Ga", 0.0, 0.0, 0.3853], ["Ga", 0.1667, 0.3333, 0.3853], ["Ga", 0.3333, 0.6667, 0.3853], ["Ga", 0.3333, 0.1667, 0.3853], ["Ga", 0.5, 0.5, 0.3853], ["Ga", 0.6667, 0.8333, 0.3853], ["Ga", 0.5, 0.0, 0.3853], ["Ga", 0.6667, 0.3333, 0.3853], ["Ga", 0.8333, 0.6667, 0.3853], ["Ga", 0.8333, 0.1667, 0.3853], ["N", 0.1667, 0.6667, 0.3713], ["N", 0.3333, 1.0, 0.3713], ["N", 0.1667, 0.1667, 0.3713], ["N", 0.3333, 0.5, 0.3713], ["N", 0.5, 0.8333, 0.3713], ["N", 0.5, 0.3333, 0.3713], ["N", 0.6667, 0.6667, 0.3713], ["N", 0.8333, 1.0, 0.3713], ["N", 0.6667, 0.1667, 0.3713], ["N", 0.8333, 0.5, 0.3713], ["N", 0.0, 0.8333, 0.3713], ["N", 1.0, 0.3333, 0.3713], ["H", 0.3333, 1.0, 0.3491], ["H", 0.1667, 0.1667, 0.3491], ["H", 0.3333, 0.5, 0.3491], ["H", 0.5, 0.8333, 0.3491], ["H", 0.6667, 0.6667, 0.3491], ["H", 0.6667, 0.1667, 0.3491], ["H", 0.8333, 0.5, 0.3491], ["H", 0.0, 0.8333, 0.3491], ["H", 1.0, 0.3333, 0.3491], ["Ga", 0.9971, 0.5004, 0.998], ["Ga", 0.1624, 0.8333, 0.9996], ["Ga", 0.9962, 0.9978, 0.9973], ["Ga", 0.1632, 0.332, 0.0002], ["Ga", 0.3265, 0.6634, 0.0033], ["Ga", 0.3284, 0.1627, 0.0027], ["Ga", 0.4962, 0.4966, 0.0008], ["Ga", 0.6549, 0.8281, 0.9981], ["Ga", 0.4954, 0.9989, 0.0019], ["Ga", 0.6625, 0.3296, 0.9999], ["Ga", 0.8244, 0.6613, 0.9991], ["Ga", 0.8318, 0.1626, 0.0001], ["N", 0.1586, 0.6662, 0.0141], ["N", 0.3272, 0.9968, 0.0153], ["N", 0.1598, 0.163, 0.0141], ["N", 0.3297, 0.4953, 0.0147], ["N", 0.4943, 0.8326, 0.0151], ["N", 0.497, 0.33, 0.0148], ["N", 0.6606, 0.6651, 0.0137], ["N", 0.8277, 0.9924, 0.0126], ["N", 0.6675, 0.1661, 0.0139], ["N", 0.8297, 0.4972, 0.0132], ["N", 0.992, 0.83, 0.0124], ["N", 0.9979, 0.3342, 0.0131], ["Ga", 0.1647, 0.6667, 0.0566], ["Ga", 0.3323, 0.9991, 0.0572], ["Ga", 0.165, 0.1659, 0.0565], ["Ga", 0.333, 0.4987, 0.057], ["Ga", 0.5003, 0.8337, 0.057], ["Ga", 0.5001, 0.3332, 0.057], ["Ga", 0.6661, 0.6671, 0.0562], ["Ga", 0.8327, 0.9982, 0.0557], ["Ga", 0.6674, 0.1672, 0.0565], ["Ga", 0.8332, 0.4998, 0.056], ["Ga", 0.9986, 0.8332, 0.0557], ["Ga", 1.0, 0.3341, 0.0561], ["N", 0.0, 0.5, 0.0706], ["N", 0.1667, 0.8333, 0.0706], ["N", 0.0, 0.0, 0.0706], ["N", 0.1667, 0.3333, 0.0706], ["N", 0.3333, 0.6667, 0.0706], ["N", 0.3333, 0.1667, 0.0706], ["N", 0.5, 0.5, 0.0706], ["N", 0.6667, 0.8333, 0.0706], ["N", 0.5, 0.0, 0.0706], ["N", 0.6667, 0.3333, 0.0706], ["N", 0.8333, 0.6667, 0.0706], ["N", 0.8333, 0.1667, 0.0706], ["Ga", 0.0, 0.5, 0.1133], ["Ga", 0.1667, 0.8333, 0.1133], ["Ga", 0.0, 0.0, 0.1133], ["Ga", 0.1667, 0.3333, 0.1133], ["Ga", 0.3333, 0.6667, 0.1133], ["Ga", 0.3333, 0.1667, 0.1133], ["Ga", 0.5, 0.5, 0.1133], ["Ga", 0.6667, 0.8333, 0.1133], ["Ga", 0.5, 0.0, 0.1133], ["Ga", 0.6667, 0.3333, 0.1133], ["Ga", 0.8333, 0.6667, 0.1133], ["Ga", 0.8333, 0.1667, 0.1133], ["N", 0.1667, 0.6667, 0.1272], ["N", 0.3333, 1.0, 0.1272], ["N", 0.1667, 0.1667, 0.1272], ["N", 0.3333, 0.5, 0.1272], ["N", 0.5, 0.8333, 0.1272], ["N", 0.5, 0.3333, 0.1272], ["N", 0.6667, 0.6667, 0.1272], ["N", 0.8333, 1.0, 0.1272], ["N", 0.6667, 0.1667, 0.1272], ["N", 0.8333, 0.5, 0.1272], ["N", 0.0, 0.8333, 0.1272], ["N", 1.0, 0.3333, 0.1272], ["Ga", 0.1667, 0.6667, 0.1699], ["Ga", 0.3333, 1.0, 0.1699], ["Ga", 0.1667, 0.1667, 0.1699], ["Ga", 0.3333, 0.5, 0.1699], ["Ga", 0.5, 0.8333, 0.1699], ["Ga", 0.5, 0.3333, 0.1699], ["Ga", 0.6667, 0.6667, 0.1699], ["Ga", 0.8333, 1.0, 0.1699], ["Ga", 0.6667, 0.1667, 0.1699], ["Ga", 0.8333, 0.5, 0.1699], ["Ga", 0.0, 0.8333, 0.1699], ["Ga", 1.0, 0.3333, 0.1699], ["N", 0.0, 0.5, 0.1838], ["N", 0.1667, 0.8333, 0.1838], ["N", 0.0, 0.0, 0.1838], ["N", 0.1667, 0.3333, 0.1838], ["N", 0.3333, 0.6667, 0.1838], ["N", 0.3333, 0.1667, 0.1838], ["N", 0.5, 0.5, 0.1838], ["N", 0.6667, 0.8333, 0.1838], ["N", 0.5, 0.0, 0.1838], ["N", 0.6667, 0.3333, 0.1838], ["N", 0.8333, 0.6667, 0.1838], ["N", 0.8333, 0.1667, 0.1838], ["Ga", 0.0, 0.5, 0.2265], ["Ga", 0.1667, 0.8333, 0.2265], ["Ga", 0.0, 0.0, 0.2265], ["Ga", 0.1667, 0.3333, 0.2265], ["Ga", 0.3333, 0.6667, 0.2265], ["Ga", 0.3333, 0.1667, 0.2265], ["Ga", 0.5, 0.5, 0.2265], ["Ga", 0.6667, 0.8333, 0.2265], ["Ga", 0.5, 0.0, 0.2265], ["Ga", 0.6667, 0.3333, 0.2265], ["Ga", 0.8333, 0.6667, 0.2265], ["Ga", 0.8333, 0.1667, 0.2265], ["N", 0.1667, 0.6667, 0.2405], ["N", 0.3333, 1.0, 0.2405], ["N", 0.1667, 0.1667, 0.2405], ["N", 0.3333, 0.5, 0.2405], ["N", 0.5, 0.8333, 0.2405], ["N", 0.5, 0.3333, 0.2405], ["N", 0.6667, 0.6667, 0.2405], ["N", 0.8333, 1.0, 0.2405], ["N", 0.6667, 0.1667, 0.2405], ["N", 0.8333, 0.5, 0.2405], ["N", 0.0, 0.8333, 0.2405], ["N", 1.0, 0.3333, 0.2405], ["H", 0.3333, 1.0, 0.2627], ["H", 0.1667, 0.1667, 0.2627], ["H", 0.3333, 0.5, 0.2627], ["H", 0.5, 0.8333, 0.2627], ["H", 0.6667, 0.6667, 0.2627], ["H", 0.6667, 0.1667, 0.2627], ["H", 0.8333, 0.5, 0.2627], ["H", 0.0, 0.8333, 0.2627], ["H", 1.0, 0.3333, 0.2627], ["O", 0.5544, 0.1566, 0.7496], ["O", 0.8299, 0.3486, 0.7366], ["O", 0.692, 0.57, 0.8138], ["O", 0.8692, 0.5528, 0.6942], ["O", 0.2213, 0.1183, 0.8493], ["O", 0.0467, 0.8493, 0.8358], ["Ti", 0.1742, 0.478, 0.6802], ["O", 0.0755, 0.3516, 0.8632], ["O", 0.5759, 0.4042, 0.7694], ["O", 0.7746, 0.6205, 0.9601], ["Ti", 0.5178, 0.3422, 0.8083], ["O", 0.2524, 0.8609, 0.8628], ["Ti", 0.5027, 0.151, 0.9375], ["O", 0.5479, 0.0063, 0.8131], ["O", 0.6675, 0.2717, 0.8065], ["Ti", 0.7326, 0.4716, 0.8747], ["Ti", 0.4956, 0.6724, 0.6762], ["O", 0.1662, 0.8329, 0.6527], ["Ti", 0.6424, 0.2013, 0.8432], ["Ti", 0.0782, 0.7194, 0.7961], ["Ti", 0.7177, 0.6008, 0.7732], ["O", 0.1549, 0.3321, 0.6528], ["O", 0.0542, 0.8501, 0.9032], ["O", 0.2399, 0.8839, 0.798], ["O", 0.0657, 0.593, 0.8877], ["O", 0.8734, 0.9653, 0.7598], ["O", 0.5413, 0.541, 0.6552], ["O", 0.0489, 0.5328, 0.6513], ["O", 0.8522, 0.993, 0.6974], ["Ti", 0.144, 0.5318, 0.8517], ["O", 0.5224, 0.8753, 0.8708], ["O", 0.7885, 0.4589, 0.913], ["O", 0.1164, 0.6091, 0.7032], ["O", 0.8113, 0.1323, 0.7915], ["O", 0.7941, 0.3509, 0.8627], ["O", 0.7348, 0.1, 0.8532], ["Ti", 0.3188, 0.3067, 0.9419], ["Ti", 0.9058, 0.1808, 0.873], ["Ti", 0.4247, 0.9411, 0.8896], ["O", 0.9879, 0.9943, 0.6509], ["O", 0.3718, 0.8212, 0.9188], ["O", 0.3163, 0.121, 0.6516], ["Ti", 0.683, 0.0087, 0.6698], ["O", 0.9919, 0.5054, 0.9576], ["Zr", 0.1706, 0.2692, 0.8325], ["O", 0.6289, 0.5483, 0.8979], ["O", 0.069, 0.6201, 0.8288], ["O", 0.6555, 0.1185, 0.6991], ["Ti", 0.0643, 0.7577, 0.8722], ["Ti", 0.9522, 0.5281, 0.7313], ["O", 0.6786, 0.3879, 0.6501], ["Ti", 0.9189, 0.051, 0.7944], ["O", 0.5655, 0.3443, 0.8533], ["Ti", 0.6858, 0.5091, 0.675], ["O", 0.4733, 0.7409, 0.8052], ["O", 0.3251, 0.0413, 0.9119], ["Ti", 0.149, 0.9744, 0.9339], ["Ti", 0.3997, 0.5809, 0.8231], ["O", 0.5497, 0.0015, 0.6482], ["O", 0.167, 0.3119, 0.9592], ["Ti", 0.6397, 0.102, 0.7813], ["Zr", 0.7102, 0.8646, 0.7323], ["O", 0.2996, 0.6369, 0.9645], ["Ti", 0.474, 0.558, 0.8821], ["Ti", 0.6503, 0.4852, 0.9382], ["Zr", 0.6158, 0.8825, 0.8345], ["O", 0.3503, 0.382, 0.8695], ["Ti", 0.8487, 0.7437, 0.8268], ["O", 0.3261, 0.6111, 0.8603], ["O", 0.4461, 0.0893, 0.8569], ["O", 0.9051, 0.0689, 0.9018], ["O", 0.204, 0.1897, 0.9129], ["O", 0.6375, 0.3223, 0.9594], ["O", 0.8448, 0.6831, 0.6516], ["O", 0.8484, 0.1466, 0.6524], ["O", 0.4854, 0.4637, 0.9605], ["O", 0.0617, 0.6203, 0.7638], ["O", 0.3623, 0.6602, 0.6509], ["Ti", 0.9873, 0.1647, 0.9361], ["O", 0.8049, 0.5543, 0.7452], ["O", 0.7992, 0.8786, 0.8197], ["O", 0.8618, 0.1498, 0.9609], ["O", 0.5991, 0.8026, 0.9598], ["O", 0.6455, 0.6977, 0.7586], ["O", 0.4905, 0.0269, 0.9631], ["O", 0.0573, 0.3261, 0.7007], ["O", 0.4076, 0.5743, 0.9164], ["O", 0.9653, 0.3126, 0.9131], ["O", 0.3472, 0.5447, 0.6978], ["O", 0.021, 0.8375, 0.6934], ["Zr", 0.3696, 0.2082, 0.8811], ["O", 0.5762, 0.1125, 0.9064], ["Ti", 0.5127, 0.0085, 0.7199], ["Ti", 0.2198, 0.0029, 0.6799], ["O", 0.6736, 0.8386, 0.6517], ["O", 0.4783, 0.3109, 0.9182], ["O", 0.5513, 0.85, 0.7005], ["O", 0.103, 0.1751, 0.7943], ["O", 0.3474, 0.9888, 0.7039], ["Ti", 0.0287, 0.1655, 0.6801], ["Ti", 0.0364, 0.6668, 0.6751], ["Ti", 0.4359, 0.7235, 0.9398], ["O", 0.5946, 0.3868, 0.7062], ["O", 0.9708, 0.1192, 0.8427], ["O", 0.3981, 0.4114, 0.8128], ["O", 0.604, 0.9594, 0.7524], ["O", 0.1571, 0.8649, 0.9601], ["O", 0.3204, 0.1614, 0.9616], ["Ti", 0.9636, 0.4709, 0.9201], ["O", 0.0207, 0.0192, 0.9558], ["O", 0.1502, 0.1236, 0.6944], ["O", 0.2026, 0.4701, 0.8174], ["O", 0.3908, 0.1624, 0.8073], ["Ti", 0.6567, 0.3495, 0.7383], ["Ti", 0.2755, 0.9964, 0.8301], ["Ti", 0.8722, 0.8417, 0.6769], ["O", 0.5677, 0.6723, 0.8497], ["O", 0.7049, 0.7164, 0.6983], ["O", 0.8575, 0.6465, 0.8615], ["O", 0.9116, 0.7315, 0.7895]]}, "definitions": "The barrier for holes is the channel's valence edge less the insulator's, and that for electrons is the insulator's conduction edge less the channel's. By our own rule, the glass's valence edge passes over one filled level for every 20 anions, which in oxides usually puts it 0.2 to 0.7 eV under the highest, and with nitrogen can put it further. Its conduction edge passes over up to as many empty levels that are spread over fewer than ten atoms.", "run_times": ["r²SCAN and HSE06 on the channel's crystal (4 atoms): 11 s on 16 vCPUs (Intel Xeon).", "melt, quench and vibrations of the glass with PET-MAD, 6 runs (102 atoms): 1,871 to 3,181 s each on 4 vCPUs (AMD EPYC).", "r²SCAN relaxation of the glass in the DFT code, 6 runs (102 atoms): 281 to 571 s each on 16 vCPUs (AMD EPYC, Intel Xeon).", "levels of the glass in the DFT code, once with HSE06 and twice with dielectric-dependent PBE0, 6 runs (102 atoms): 290 to 470 s each on 16 vCPUs (AMD EPYC, Intel Xeon).", "melt and quench of the insulator on the channel with PET-MAD, 10 runs (288 atoms): 805 to 1,889 s each on 16 vCPUs (AMD EPYC, Intel Xeon).", "r²SCAN relaxation of the stack in the DFT code, 10 runs (378 atoms): 375 to 656 s each on 16 vCPUs (AMD EPYC, Intel Xeon)."]}